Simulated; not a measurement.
{"formula": "Sc6RhSb2", "space_group": "P-62m", "property": "magnetic ordering temperature, exchange couplings and magnons", "method": {"name": "r²SCAN linear response, with a classical Monte Carlo", "program": "The DFT code and UppASD 6.0.2"}, "notes": ["The spins are turned slightly, with all the electrons free to relax, and the energy is mapped on E = −Σ J e·e over pairs of unit vectors, so a positive J favours parallel spins.", "The Curie–Weiss temperature is much rougher than an ordering temperature, and can have the wrong sign where couplings compete.", "A coupling's neighbours are the number of such pairs that an atom of its first site has, on average.", "An element's sites are numbered as they come in the structure.", "The values leave out spin–orbit coupling."], "caution": "Some of these results are doubtful; see the notes after them.", "structure": {"cell": {"a": 7.707, "c": 3.911}, "sites": [["Sc", "3f", 0.3971, 0, 0], ["Sc", "3g", 0.7603, 0, 0.5], ["Rh", "1a", 0, 0, 0], ["Sb", "2d", "1/3", "2/3", 0.5]], "relaxed_in": "r²SCAN", "starting_structure": "a calculated one from the Alexandria database"}, "values": {"curie_temperature_K": 221, "mean_field_temperature_K": 299, "curie_weiss_temperature_K": 299, "model_keeps_the_order": true, "magnon_bandwidth_meV": 228, "spin_wave_stiffness_meV_Å2": 418, "exchange_stiffness_pJ_per_m": 2.8, "mean_spins_with_what_they_induce_μB": {"Sc1": 1.13}, "chief_couplings": [{"pair": "Sc1–Sc1", "distance_Å": 3.91, "neighbours": 2, "J_meV": 16.6}, {"pair": "Sc1–Sc1", "distance_Å": 4.09, "neighbours": 4, "J_meV": 5.7}, {"pair": "Sc1–Sc1", "distance_Å": 5.3, "neighbours": 2, "J_meV": -4.0}, {"pair": "Sc1–Sc1", "distance_Å": 5.66, "neighbours": 8, "J_meV": 2.9}, {"pair": "Sc1–Sc1", "distance_Å": 7.71, "neighbours": 2, "J_meV": -1.4}, {"pair": "Sc1–Sc1", "distance_Å": 7.71, "neighbours": 4, "J_meV": 0.4}, {"pair": "Sc1–Sc1", "distance_Å": 7.82, "neighbours": 2, "J_meV": -1.4}, {"pair": "Sc1–Sc1", "distance_Å": 8.64, "neighbours": 4, "J_meV": 1.1}, {"pair": "Sc1–Sc1", "distance_Å": 8.64, "neighbours": 8, "J_meV": -0.2}]}, "ground_state": {"method": "r²SCAN", "program": "dft", "energy_above_hull_meV_per_atom": 13, "magnetic_order": "ferromagnetic"}, "notes_on_the_results": {"notes": ["In this calculation it is a metal. The moments on Sc2 (0.44 μB), Rh (0.16 μB) and Sb (0.14 μB) count as induced, and not as spins. Induced moments are by Hirshfeld's partitioning.", "All of one atom's couplings add up to: Sc1 +77.4 meV. The model fades them out between 12 and 24 Å, and each sum is of the faded ones, though the chief couplings are given whole.", "In the model this order is stable against every small turn, so no spiral, canting or other order lies lower.", "Moments this small change their size as they turn, which the model leaves out, so the temperatures may be wrong by a factor of two or more.", "The magnons are from linear spin-wave theory without anisotropy. The higher magnons would be broadened by the electrons' spin flips. The model holds these small moments at a fixed size, so its magnons may be far off.", "The response is on a k-mesh of 637 points, with a smearing of 0.1 eV.", "A metal's distant couplings converge slowly. In our test on 142 metals of up to 16 atoms, by the force theorem, a k-mesh 1.5 times as fine, with the couplings faded out by 36 Å, changed the mean-field temperature by a median 1%. It changed those stiffnesses and magnon speeds that we would give as values by a median 3%, and one in ten by over 14%, and it reversed the order's stability against small turns in 9 of the metals.", "The remaining notes are on the crystal's structure and ground state.", "DFT often gives a metal weak moments that the real one lacks, so this one's may not be real."]}, "run_times": {"this_property": ["r²SCAN single point (9 atoms, 112 k-points, spin-polarised, light settings): 21 s on 4 vCPUs (AMD EPYC).", "r²SCAN single point with exchange couplings (9 atoms, 637 k-points, spin-polarised): 19 min on 16 vCPUs (Intel Xeon).", "UppASD, classical Heisenberg Monte Carlo temperature scan with the model's ground state and spin waves (3 spins and 1,290 couplings per cell, supercells of some thousands of spins): 7.2 min on 2 vCPUs (AMD EPYC).", "Together these used 5.4 vCPU-hours."]}}